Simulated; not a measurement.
{"property": "binding of a point defect to a dislocation", "host": "SiC", "host_structure": "4H", "dislocation": "basal 90° Shockley partial", "burgers_vector": "1/3⟨1-100⟩, 1.78 Å long", "line": "⟨11-20⟩", "glide_plane": "(0001)", "core": "C core", "form": "glide set, with the double-period reconstruction", "defect": "B in place of C", "series": ["Substitutes for C, and its vacancy, at the basal 90° Shockley partial (C core; double period) in 4H-SiC, by defect", "B in place of C at the dislocations of 4H-SiC, by dislocation"], "definition": "The defect's energy in the perfect crystal less that at its best place found at the core, each over the same cell without it, so that a positive value means attraction. The defect is defined by the atoms added and removed, and may take any shape. The main value has the Fermi level at the middle of each method's own gap, and on each side the charge that HSE06 makes stable there, among those found. The cores' own bands keep their filling.", "cell": "A periodic cell of 896 atoms, 12.3 Å long along the line, has two straight dislocations of opposite sign, joined by a ribbon of single Shockley stacking fault. Each lies 19 Å from the nearest other, and the cell was strained to cancel its mean stress, except along the line. The two cores are chemically unlike. One dislocation takes the defect.", "method": "Plane-wave PAW DFT in our DFT code, at 0 K, with no vibrations or spin–orbit coupling. Every run has a cutoff of 330 eV (the middle of its fade, and below the program's default for many elements) and Gaussian smearing of 0.01 eV. r²SCAN relaxed the structures, at its own lattice. The values in HSE06 and a dielectric-dependent r²SCAN hybrid (15.1% exact exchange, which is 1/ε∞ in r²SCAN) are single points on those. Each supercell's energy follows our DFT code's search for lower electronic states, magnetic ones included. The reference is a perfect supercell of 896 atoms with the same length along the line. Forces are under 0.02 eV/Å, at the k-point (¼, ¼, ¼). Charged cells have Kumagai and Oba's correction, with r²SCAN's static permittivity (a mean of 10.0), and the two cells are aligned by the potential at the atoms farthest from the cores. A charge counts only where our own test finds its carriers bound to the defect, and not spread through the cell or along a core. A carrier that only a hybrid's own relaxation would trap is missed.", "search": "At the core the learned potential PET-MAD made 66 relaxations, from unlike sites and from random leaps. At each charge of the main search another learned potential relaxed 46 starts. DFT relaxed 18 structures: the lowest of those and some sites picked for their strain or bonding, and at other charges its own lowest and some with a bond opened. The perfect crystal was searched likewise, with 10 in DFT.", "known_errors": "This kind of calculation missed its small check against measurements. In Si, r²SCAN binds neutral O 44% and neutral B 90% more strongly than measured, and neutral Au 53% more weakly, though measurements average over sites. A weaker check of sites, mostly against images of nitride alloys, passed with 9 of 10: in eight cases in GaN, AlN and diamond (four from one experiment) r²SCAN puts the solute on the observed side of the core, as its size alone would, and in GaN it picks the dislocation that gathers more Al, but not the one that gathers more Mg. Binding energies in other hosts, and the charge levels, are unchecked. In 15 repeats, a cell with 1.8 times the atoms changed r²SCAN's binding by 0.025 eV (3%) on average, and by up to 0.08 eV (20%) for a charged dopant in GaAs. In 5, a longer line changed it by 0.016 eV (1%) on average. In 29 random cases, two searches from different seeds, one twice as wide and neither with exchanges of atoms, gave main values within 0.05 eV in 25. For a vacancy and an interstitial in SiC they differed by 0.6 and 0.7 eV (19 and 66%). In 6 cases the energy at some charge differed by over 0.1 eV, so the other charges and the levels are less sure. On 67 bindings in 14 semiconductors, r²SCAN in VASP differed by 0.024 eV (2%) on average, and at most by 0.18 eV (43%), for Cu in InP. That leaves out five in which VASP ended in another spin state, and those in which it gave no value. In 58 tests of r²SCAN, PBEsol and RPBE on small cells, these settings gave forces within 0.5% of those at 600 eV with the default cores.", "charge": {"at_the_core": -1, "in_the_perfect_crystal": -1}, "binding_energy_eV": {"r²SCAN": 1.29, "HSE06": 1.28, "dielectric-dependent r²SCAN hybrid": 1.31}, "agreement": "All find attraction. They span 0.03 eV, or 2% of their mean size.", "by_charge": {"+3": {"r²SCAN at the core": "leaves holes in a band", "r²SCAN in the perfect crystal": "leaves holes in a band"}, "+1": {"r²SCAN at the core": "1 C + 1 Si at 1.56–1.93 Å, 0.0 μB", "r²SCAN in the perfect crystal": "4 Si at 1.92–1.99 Å, 2.0 μB", "binding_eV": {"r²SCAN": 2.6, "HSE06": 3.11}}, "0": {"r²SCAN at the core": "1 C + 1 Si at 1.64–1.92 Å, 1.0 μB", "r²SCAN in the perfect crystal": "4 Si at 1.92–1.99 Å, 1.0 μB", "binding_eV": {"r²SCAN": 1.96, "HSE06": 2.05}}, "−1": {"r²SCAN at the core": "1 C + 3 Si at 1.72–2.02 Å, 0.0 μB", "r²SCAN in the perfect crystal": "4 Si at 1.91 Å, 0.0 μB", "binding_eV": {"r²SCAN": 1.29, "HSE06": 1.28}}}, "charge_levels": {"about": "Transitions between the charges that count, in eV above the perfect crystal's valence edge, so with no shallow, hydrogen-like ones. HSE06 has only the charges that r²SCAN makes stable in or near its gap, at the core or in the crystal. The core's are given only within the window in which the clean core stays neutral, as judged by the clean array's bands and by opening a bond to trap two carriers.", "r²SCAN": {"crystal's_gap": 2.61, "in_the_perfect_crystal": {"0/−1": 0.35}, "window": [0.48, 2.4], "at_the_core": {"+1/0": 0.62, "0/−1": 1.02}, "binding_eV_with_the_Fermi_level_at_the_window's_ends": [1.97, 1.29]}, "HSE06": {"crystal's_gap": 3.14, "in_the_perfect_crystal": {"+1/0": 0.01, "0/−1": 0.59}, "window": [0.49, 2.91], "at_the_core": {"+1/0": 1.06, "0/−1": 1.36}, "binding_eV_with_the_Fermi_level_at_the_window's_ends": [2.62, 1.28]}}, "by_place": {"about": "r²SCAN's binding at each unlike place that it relaxed, with the charge −1 there and in the perfect crystal. The crystal has hexagonal and cubic sites, and the reference is the lower, so a place of the other sort includes their difference.", "columns": ["x from the core's middle (Å)", "y", "the clean site's volume (% over the crystal's)", "nearest atoms", "binding (eV)"], "rows": [[-0.7, -0.1, -5.6, "1 C + 3 Si at 1.72–2.02 Å", 1.29], [0.7, -0.1, -4.7, "1 C + 3 Si at 1.72–2.03 Å", 1.26], [2.0, -0.1, -3.4, "1 C + 3 Si at 1.74–2.00 Å", 1.09], [0.1, 2.5, 7.7, "4 Si at 1.92–1.98 Å", 0.55], [-6.2, 10.2, 0.0, "4 Si at 1.91–1.92 Å", 0.09, "between the dislocations"], [1.8, -2.6, -7.0, "4 Si at 1.84–1.87 Å", -0.8]]}, "structures_in_r²SCAN": {"about": "Of the main states. Atoms are given in Å from the guest, with z along the line, and at the core y normal to (0001). The crystal's nearest neighbours are 1.89 Å apart. A Löwdin charge depends on its basis, and suits only a comparison of the two places.", "clean_core": {"period_ang": 6.16, "in_6.16_ang_of_line": {"rings_of_3_4_5_or_7_atoms": {"5": 4, "7": 8}, "atoms_without_their_four_usual_neighbours": {"C bonded to 1 C and 3 Si": 4}}, "shortest_and_longest_bonds_ang": {"Si–C": [1.82, 2.0], "C–C": [1.68, 1.69]}, "least_and_greatest_bond_angle_deg": [92, 136]}, "at_the_core": {"ang_from_the_core's_middle": 0.7, "side": "level with its middle", "clean_site's_Voronoi_volume_percent_over_the_crystal's": -5.6, "clean_site's_neighbours": {"C": 1, "Si": 3}, "electron's_potential_energy_at_the_clean_site_over_the_far_atoms'_eV": -0.82, "nearest_atoms": "1 C + 3 Si at 1.72–2.02 Å", "ang_off_its_site": 0.1, "host_atoms_that_moved_over_0.3_bonds": 0, "Lowdin_charge_e": -0.72, "moment_added_to_the_cell_muB": 0.0, "charge_correction_eV": 0.07, "atoms": ["B 0.00 0.00 0.00", "C -1.55 -0.01 -0.74", "Si 1.24 0.70 -1.27", "Si 0.16 0.73 1.87", "Si 0.61 -1.86 0.50", "Si -2.42 0.73 0.71", "Si -1.82 -1.84 -0.91", "C -0.13 -2.54 -1.07", "C -1.61 0.09 2.27", "C 0.79 2.62 -1.03", "C 2.99 0.08 -0.85", "Si -0.24 3.19 0.55", "C -0.13 -2.54 2.09", "Si 0.78 -1.87 -2.60", "Si -2.30 0.73 -2.31", "Si -1.80 -1.80 2.18", "C 1.29 -0.05 3.11", "C 1.33 -0.05 -3.11"]}, "in_the_perfect_crystal": {"nearest_atoms": "4 Si at 1.91 Å", "ang_off_its_site": 0.01, "host_atoms_that_moved_over_0.3_bonds": 0, "Lowdin_charge_e": -1.15, "moment_added_to_the_cell_muB": 0.0, "charge_correction_eV": 0.07, "atoms": ["B 0.00 0.00 0.00", "Si -0.90 0.63 -1.56", "Si -0.90 0.63 1.56", "Si 1.80 0.63 0.00", "Si 0.00 -1.91 0.00", "C 0.00 0.00 -3.11", "C 0.00 0.00 3.11", "C 2.70 0.00 1.55", "C 2.70 0.00 -1.55", "C -2.69 0.00 -1.56", "C -2.69 0.00 1.56", "C 0.90 -2.55 -1.55", "C 0.90 -2.55 1.55", "C -1.79 -2.54 0.00", "C -0.90 2.55 -1.56", "C -0.90 2.55 1.56", "C 1.80 2.55 0.00", "Si 0.00 3.12 0.00"]}}, "run_times": ["r²SCAN relaxation of the host alone in the dipole's cell, with a search for lower electronic states, in our DFT code (896 atoms): 516 s on 32 vCPUs (AMD EPYC).", "a search of a defect's sites and shapes, with the learned potential PET-MAD, 2 runs (896 atoms): 316 to 365 s each on 16 vCPUs (AMD EPYC).", "r²SCAN relaxation of the defect in the dipole's cell, with a search for lower electronic states, in our DFT code, 15 runs (896 atoms): 561 to 1,458 s each on 32 vCPUs (AMD EPYC, Intel Xeon).", "relaxations with a learned potential, and not DFT, 8 runs (896 atoms): 8 to 23 s each on one shared H100.", "r²SCAN relaxation of the defect in the dipole's cell, with a search for lower electronic states, in our DFT code, 3 runs (896 atoms): 77 to 112 s each on one H100.", "r²SCAN relaxation of the host after the guest has left, in the dipole's cell, with a search for lower electronic states, in our DFT code (896 atoms): 33 s on one H100.", "HSE06 single point of the defect in the dipole's cell, with a search for lower electronic states, in our DFT code, 2 runs (896 atoms): 63 to 67 s each on one H100.", "HSE06 single point of the host alone in the dipole's cell, with a search for lower electronic states, in our DFT code (896 atoms): 58 s on one H200.", "HSE06 single point of the defect in the dipole's cell, with a search for lower electronic states, in our DFT code (896 atoms): 65 s on one H200.", "r²SCAN relaxation of carriers that the clean core traps, in the dipole's cell, with a search for lower electronic states, in our DFT code, 2 runs (896 atoms): 707 to 1,144 s each on 32 vCPUs (AMD EPYC).", "HSE06 single point of carriers that the clean core traps, in the dipole's cell, with a search for lower electronic states, in our DFT code (896 atoms): 91 s on one H200.", "dielectric-dependent r²SCAN hybrid single point of the defect in the dipole's cell, with a search for lower electronic states, in our DFT code (896 atoms): 83 s on one H200.", "dielectric-dependent r²SCAN hybrid single point of the host alone in the dipole's cell, with a search for lower electronic states, in our DFT code (896 atoms): 86 s on one H100.", "r²SCAN relaxation of the host alone in the perfect supercell, with a search for lower electronic states, in our DFT code (896 atoms): 455 s on 32 vCPUs (AMD EPYC).", "r²SCAN relaxation of the defect in the perfect supercell, with a search for lower electronic states, in our DFT code, 8 runs (896 atoms): 680 to 6,007 s each on 32 vCPUs (AMD EPYC).", "r²SCAN relaxation of the defect in the perfect supercell, with a search for lower electronic states, in our DFT code, 2 runs (896 atoms): 106 to 205 s each on one H100.", "HSE06 single point of the defect in the perfect supercell, with a search for lower electronic states, in our DFT code, 3 runs (896 atoms): 59 to 184 s each on one H200.", "HSE06 single point of the host alone in the perfect supercell, with a search for lower electronic states, in our DFT code (896 atoms): 61 s on one H200.", "dielectric-dependent r²SCAN hybrid single point of the defect in the perfect supercell, with a search for lower electronic states, in our DFT code (896 atoms): 90 s on one H100.", "dielectric-dependent r²SCAN hybrid single point of the host alone in the perfect supercell, with a search for lower electronic states, in our DFT code (896 atoms): 88 s on one H100."]}